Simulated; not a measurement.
{"property": "hyperfine couplings of a paramagnetic defect, as ESR and ENDOR would see them", "host": "Hf₀.₅Zr₀.₅O₂ in hafnia's polar orthorhombic form, with Hf and Zr in alternate (001) planes", "formula": "HfZrO4", "defect": "La on a site of Hf next to Y on a site of Zr", "symbol": "La_Hf–Y_Zr", "charge": -1, "spin_S": "1/2", "method": "Every coupling is calculated by DFT, and not measured, in the plane-wave PAW program VASP 6.6.1 (a patched build), with the tensors as in Szász, Hornos, Marsman and Gali (Phys. Rev. B 88, 075202). Each is under its method's name: the screened hybrid HSE06; DD-PBE0, an unscreened hybrid with a share of 1/ε∞ = 0.205 of exact exchange (with ε∞ from r²SCAN in our DFT code); the meta-GGA r²SCAN; or the GGA PBEsol. With less exact exchange a trapped carrier tends to spread further. The cell has 144 sites, on r²SCAN's lattice from our DFT code, with the Γ point alone, a cutoff of 400 eV and the PAW files Hf_sv, La_GW, O, Y_sv and Zr_sv_GW. The starting structure and the spin came from an earlier search over sites, shapes and spins, in r²SCAN and HSE06 in our DFT code. HSE06 relaxed it at that spin, aiming at forces under 0.05 eV/Å. Each method was then made self-consistent at that one structure and spin, from HSE06's orbitals. The contact term includes VASP's perturbative term for the core's polarisation at O, which VASP finds with a GGA's potential in every method. It leaves out the frozen core's polarisation at Hf, La, Y and Zr. No quadrupole coupling is given for La and Hf, as the field gradient there depends too much on the PAW file or on spin–orbit coupling. The calculation is scalar-relativistic, with no spin–orbit coupling, and so has no g shift and no orbital term. It has no vibrations either. Nuclear spins, moments and abundances are from EasySpin's table, after Stone (IAEA INDC(NDS)-0658 and 0650).", "lab_check": "For nuclei other than transition-metal guests' own, the method passed its check against 73 measured couplings of 45 centres: HSE06's median error in a coupling's size was 7%, with 65 within 30%. DD-PBE0's was 7%, r²SCAN's 10% and PBEsol's 19%. HSE06's median error in 16 measured quadrupole couplings' sizes was 8%, and 58 of 71 centres had the point group of their source's model. Signs weren't checked, and many of the measured values were read from abstracts or from others' tables. Another 8 measured centres have no finished calculation.", "known_error": "In tests in HSE06 on a few centres, the largest coupling of the atom with the most spin changed by up to 7% in a cell twice as large (5 centres, in SiC, AlN, Si₃N₄ and HfO₂), by up to 3% with a higher cutoff and finer grids (9 centres), and by under 1% when relaxed further (10). In the first two of those tests, weaker couplings changed by up to 11% and 6%. All of those were at the Γ point. For five more centres in smaller cells of InGaZnO₄, In₂O₃ and ZnO, three of them at a mean-value point, the higher cutoff and finer grids changed none by over 4%. In narrower gaps the spin reaches further, and the errors are larger: for Se⁺ in Si, in PBEsol, 512 sites on a mesh changed the nearest Si's coupling by about 20%, and a weaker one by over a factor of two. Each PAW file was tested on a few small radicals or free ions, against all-electron X2C in PySCF in the same functional, with the coupling's operator by our own code. Each isotope below has VASP's error in a for the worst test with s-like spin, and for the worst with pure p or d spin, whose a comes from polarisation alone, where there was such a test. Those errors are percentages of the all-electron HSE06 value, and a positive one lies on the side away from zero. With p or d spin, much of r²SCAN's and PBEsol's difference from HSE06 in a is this error in the core's treatment, so b and the atoms' spins compare the functionals more fairly. The field gradients weren't tested in that way. Quadrupole couplings of B, Zn, Ga, Ge and In may be somewhat off. Searching 61 defects again, with three times the random moves, found a lower state at 7 of their 183 stable charges (4%).", "definitions": "Couplings are for H = S·A·I, with the state's whole spin S, and include the sign of the isotope's magnetic moment. The isotropic part a is the contact term. The axial part b is half of the dipolar principal value of largest size, so an axial tensor has a + 2b along its axis and a − b across it. At g = 2, 28.0 MHz splits a line by 1 mT. Vzz is the electric field gradient's principal value of largest size, and η is |Vxx − Vyy|/|Vzz|. In the methods other than HSE06, b and Vzz are from the principal values whose axes lie nearest to HSE06's. An atom's spin is the net spin, in electrons, of all the space that is nearer to it than to any other atom, so a vacancy's is shared among its neighbours. The parts by angular momentum are those within its PAW sphere, which misses much of a diffuse orbital and can take in some of a neighbour's. Places are in Å from the defect's middle. They and the axes are in the Cartesian frame of the primitive cell below. A small v is a vacancy.", "notes": ["In the search this charge was never the lowest, at any Fermi level in the gap, so it would be seen only out of equilibrium, as after light or irradiation.", "The atom with the most spin lies 4.7 Å from the defect, so the defect's images in the next cells may have helped to set its place.", "A small a of Zr is rough, and wasn't used in finding the point group. The couplings were calculated with VASP's fine grid doubled. "], "structure_in_HSE06": {"in_words": "One La lies on a 7-fold site of Hf, with 8 O at 2.22 to 3.07 Å. One Y lies on a 7-fold site of Zr, with 7 O at 2.16 to 2.37 Å. Those two atoms are 3.56 Å apart.", "atoms_as_element_x_y_z_spin": ["La 0.12 1.23 -1.28 0.01", "Y -0.12 -1.23 1.28 0.00", "O 0.75 -3.03 0.45 0.00", "O 1.30 -0.13 2.59 0.00", "O -0.76 3.08 -2.14 0.00", "O -1.41 0.11 0.00 0.01", "O -0.76 -2.22 3.21 0.00", "O -1.98 -2.30 0.42 0.00", "O -1.43 0.23 2.58 0.00", "O 1.59 -0.18 0.01 0.00", "O 0.79 2.23 0.77 0.00", "O 1.37 -0.29 -2.66 0.00", "O -1.51 0.04 -2.66 0.00", "O 2.27 2.27 -2.11 0.40", "O 4.49 2.81 -2.03 0.55"]}, "spin_on_all_atoms_by_element": {"HSE06": {"Hf": -0.03, "La": 0.01, "O": 1.03, "Y": 0.0, "Zr": -0.01}, "DD-PBE0": {"Hf": -0.03, "La": 0.01, "O": 1.03, "Y": 0.0, "Zr": -0.01}, "r²SCAN": {"Hf": -0.03, "La": 0.01, "O": 1.03, "Y": 0.0, "Zr": -0.01}, "PBEsol": {"Hf": -0.02, "La": 0.01, "O": 1.02, "Y": 0.0, "Zr": -0.01}}, "isotopes": {"¹³⁹La": {"I": "7/2", "γ/2π_MHz/T": 6.061, "Q_barn": 0.2, "natural_abundance_percent": 99.91, "tests_on_radicals": {"with pure d spin": "none", "with s-like spin": {"all_electron_a_in_HSE06_MHz": 2920, "VASP's_error_percent": {"HSE06": -8, "r²SCAN": -11, "PBEsol": -17}}, "VASP's_error_in_b_in_HSE06_percent": -2}}, "⁸⁹Y": {"I": "1/2", "γ/2π_MHz/T": -2.095, "natural_abundance_percent": 100.0, "tests_on_radicals": {"with pure d spin": "none", "with s-like spin": {"all_electron_a_in_HSE06_MHz": -782, "VASP's_error_percent": {"HSE06": 3, "r²SCAN": 4, "PBEsol": 3}}, "VASP's_error_in_b_in_HSE06_percent": 8}}, "¹⁷O": {"I": "5/2", "γ/2π_MHz/T": -5.774, "Q_barn": -0.0256, "natural_abundance_percent": 0.038, "tests_on_radicals": {"with s-like spin": {"all_electron_a_in_HSE06_MHz": -275, "VASP's_error_percent": {"HSE06": 3, "r²SCAN": 15, "PBEsol": 6}}, "with pure p spin": {"all_electron_a_in_HSE06_MHz": -58.8, "VASP's_error_percent": {"HSE06": 5, "r²SCAN": 69, "PBEsol": 19}}, "VASP's_error_in_b_in_HSE06_percent": 2}}, "¹⁷⁷Hf": {"I": "7/2", "γ/2π_MHz/T": 1.728, "Q_barn": 3.37, "natural_abundance_percent": 18.6, "tests_on_radicals": {"with pure d spin": "none", "with s-like spin": {"all_electron_a_in_HSE06_MHz": 511, "VASP's_error_percent": {"HSE06": 10, "r²SCAN": 10, "PBEsol": 12}}, "VASP's_error_in_b_in_HSE06_percent": -7}}, "⁹¹Zr": {"I": "5/2", "γ/2π_MHz/T": -3.975, "Q_barn": -0.176, "natural_abundance_percent": 11.22, "tests_on_radicals": {"with pure d spin": {"all_electron_a_in_HSE06_MHz": 241, "VASP's_error_percent": {"HSE06": 16, "r²SCAN": 58}}, "with s-like spin": {"all_electron_a_in_HSE06_MHz": -255, "VASP's_error_percent": {"HSE06": -12, "r²SCAN": -9, "PBEsol": -10}}, "VASP's_error_in_b_in_HSE06_percent": 0}}}, "about_the_shells": "No symmetry was imposed on the runs. The approximate point group has those of the crystal's operations that keep the nearby atoms within 0.07 Å (0.2 Å in a flexible network, if its bonds match), and the main spins and their couplings within 15%, in HSE06 or on a mesh if one was run. Spins and tensors are averaged over it, since the supercell and its k-point often have less symmetry than the defect. Where they split like nuclei by more than that, the group found is too low. A shell is the nuclei of one element that lie about as far from the defect's middle and whose principal values match within about 5% of the largest, by symmetry or by chance. Its values are their mean, and its place, neighbours and axis are those of one of them. Only the defect's own atoms, those with the most spin and the most strongly coupled are given, and none that lies nearly as close to the defect's image in the next cell. The values are for one frozen structure, whose spin can be gathered on fewer atoms than ESR finds. A real centre that hops or tunnels between like distortions shows their average, and one on another of the host's sites may differ.", "approximate_point_group": "C1", "shells": [{"nucleus": "¹³⁹La", "count": 1, "role": "the defect's own", "place_Å": "0.12 1.23 -1.28", "from_the_nearest_atom_with_the_most_spin_Å": 4.71, "neighbours": "8 O at 2.22 to 3.07 Å", "spin_on_each_atom": {"HSE06": 0.009, "DD-PBE0": 0.01, "r²SCAN": 0.011, "PBEsol": 0.013}, "spin_in_its_sphere_in_HSE06": {"s": 0.001, "p": 0.007, "d": -0.001, "f": 0.002}, "isotropic_a_MHz": {"HSE06": 29.3, "DD-PBE0": 28.5, "r²SCAN": 37.5, "PBEsol": 17.8}, "axial_b_MHz": {"HSE06": 18.4, "DD-PBE0": 18.9, "r²SCAN": 21.5, "PBEsol": 23.1}, "principal_values_in_HSE06_MHz": [66.1, 11.1, 10.9], "axis_of_b_in_HSE06": "0.75 0.52 -0.41"}, {"nucleus": "⁸⁹Y", "count": 1, "role": "the defect's own", "place_Å": "-0.12 -1.23 1.28", "from_the_nearest_atom_with_the_most_spin_Å": 6.97, "neighbours": "7 O at 2.16 to 2.37 Å", "spin_on_each_atom": {"HSE06": 0.0, "DD-PBE0": 0.0, "r²SCAN": 0.0, "PBEsol": 0.0}, "isotropic_a_MHz": {"HSE06": 0.09, "DD-PBE0": 0.1, "r²SCAN": 0.17, "PBEsol": 0.23}, "axial_b_MHz": {"HSE06": -0.02, "DD-PBE0": -0.02, "r²SCAN": -0.02, "PBEsol": -0.03}, "principal_values_in_HSE06_MHz": [0.12, 0.11, 0.05]}, {"nucleus": "¹⁷O", "count": 1, "role": "the one with the most spin in HSE06", "place_Å": "4.49 2.81 -2.03", "neighbours": "2 Hf at 2.13 to 2.20 Å, 1 Zr at 2.27 Å and 1 O at 2.28 Å", "spin_on_each_atom": {"HSE06": 0.55, "DD-PBE0": 0.537, "r²SCAN": 0.504, "PBEsol": 0.446}, "spin_in_its_sphere_in_HSE06": {"s": 0.011, "p": 0.466}, "isotropic_a_MHz": {"HSE06": -58.1, "DD-PBE0": -52.7, "r²SCAN": -80.3, "PBEsol": -32.6}, "core's_part_of_a_in_HSE06_MHz": 75.4, "axial_b_MHz": {"HSE06": -87.6, "DD-PBE0": -85.5, "r²SCAN": -80.4, "PBEsol": -68.9}, "principal_values_in_HSE06_MHz": [-233, 30.2, 28.7], "axis_of_b_in_HSE06": "0.88 0.44 0.21", "quadrupole_coupling_eQVzz/h_MHz": {"HSE06": -8.44, "DD-PBE0": -8.18, "r²SCAN": -7.42, "PBEsol": -6.08}, "η_in_HSE06": 0.05}, {"nucleus": "¹⁷O", "count": 1, "place_Å": "2.27 2.27 -2.11", "from_the_nearest_atom_with_the_most_spin_Å": 2.28, "neighbours": "1 Hf at 2.02 Å, 1 Zr at 2.15 Å, 1 O at 2.28 Å and 1 La at 2.53 Å", "spin_on_each_atom": {"HSE06": 0.405, "DD-PBE0": 0.404, "r²SCAN": 0.39, "PBEsol": 0.361}, "spin_in_its_sphere_in_HSE06": {"s": 0.009, "p": 0.347}, "isotropic_a_MHz": {"HSE06": -47.9, "DD-PBE0": -43.7, "r²SCAN": -63.5, "PBEsol": -28.5}, "core's_part_of_a_in_HSE06_MHz": 56.2, "axial_b_MHz": {"HSE06": -65.2, "DD-PBE0": -64.9, "r²SCAN": -62.5, "PBEsol": -55.5}, "principal_values_in_HSE06_MHz": [-178, 17.9, 16.7], "axis_of_b_in_HSE06": "1.00 0.01 0.03", "quadrupole_coupling_eQVzz/h_MHz": {"HSE06": -6.61, "DD-PBE0": -6.56, "r²SCAN": -6.11, "PBEsol": -5.43}, "η_in_HSE06": 0.5}, {"nucleus": "¹⁷⁷Hf", "count": 1, "place_Å": "2.83 4.02 -1.26", "from_the_nearest_atom_with_the_most_spin_Å": 2.2, "neighbours": "7 O at 2.02 to 2.22 Å", "spin_on_each_atom": {"HSE06": -0.019, "DD-PBE0": -0.017, "r²SCAN": -0.016, "PBEsol": -0.011}, "spin_in_its_sphere_in_HSE06": {"s": -0.001, "p": -0.001, "d": -0.018}, "isotropic_a_MHz": {"HSE06": -23.3, "DD-PBE0": -22.2, "r²SCAN": -21.7, "PBEsol": -17.5}, "axial_b_MHz": {"HSE06": -0.77, "DD-PBE0": -0.71, "r²SCAN": -0.65, "PBEsol": -0.4}, "principal_values_in_HSE06_MHz": [-24.8, -23.2, -21.9]}, {"nucleus": "¹⁷O", "count": 1, "place_Å": "7.13 2.20 -2.05", "from_the_nearest_atom_with_the_most_spin_Å": 2.71, "neighbours": "2 Hf at 2.05 to 2.12 Å and 1 Zr at 2.17 Å", "spin_on_each_atom": {"HSE06": 0.032, "DD-PBE0": 0.035, "r²SCAN": 0.047, "PBEsol": 0.06}, "spin_in_its_sphere_in_HSE06": {"s": 0.001, "p": 0.029}, "isotropic_a_MHz": {"HSE06": -5.24, "DD-PBE0": -4.98, "r²SCAN": -7.87, "PBEsol": -4.0}, "core's_part_of_a_in_HSE06_MHz": 4.83, "axial_b_MHz": {"HSE06": -5.82, "DD-PBE0": -6.21, "r²SCAN": -8.09, "PBEsol": -9.61}, "principal_values_in_HSE06_MHz": [-16.9, 0.66, 0.5], "axis_of_b_in_HSE06": "0.88 -0.45 0.12", "quadrupole_coupling_eQVzz/h_MHz": {"HSE06": 1.11, "DD-PBE0": 1.03, "r²SCAN": 0.82, "PBEsol": 0.71}, "η_in_HSE06": 0.61}, {"nucleus": "¹⁷⁷Hf", "count": 1, "place_Å": "5.49 1.08 -1.30", "from_the_nearest_atom_with_the_most_spin_Å": 2.13, "neighbours": "7 O at 2.07 to 2.20 Å", "spin_on_each_atom": {"HSE06": -0.007, "DD-PBE0": -0.007, "r²SCAN": -0.008, "PBEsol": -0.006}, "spin_in_its_sphere_in_HSE06": {"p": -0.001, "d": -0.007}, "isotropic_a_MHz": {"HSE06": -15.7, "DD-PBE0": -15.0, "r²SCAN": -16.0, "PBEsol": -13.1}, "axial_b_MHz": {"HSE06": -0.49, "DD-PBE0": -0.46, "r²SCAN": -0.45, "PBEsol": -0.34}, "principal_values_in_HSE06_MHz": [-16.6, -15.3, -15.1], "axis_of_b_in_HSE06": "-0.60 0.71 -0.37"}, {"nucleus": "⁹¹Zr", "count": 1, "place_Å": "2.54 1.13 -3.91", "from_the_nearest_atom_with_the_most_spin_Å": 3.19, "neighbours": "7 O at 2.04 to 2.22 Å", "spin_on_each_atom": {"HSE06": -0.006, "DD-PBE0": -0.006, "r²SCAN": -0.006, "PBEsol": -0.005}, "spin_in_its_sphere_in_HSE06": {"s": -0.001, "d": -0.005}, "isotropic_a_MHz": {"HSE06": 5.77, "DD-PBE0": 4.96, "r²SCAN": 4.99, "PBEsol": 4.62}, "axial_b_MHz": {"HSE06": -0.34, "DD-PBE0": -0.34, "r²SCAN": -0.35, "PBEsol": -0.34}, "principal_values_in_HSE06_MHz": [6.41, 5.8, 5.1], "quadrupole_coupling_eQVzz/h_MHz": {"HSE06": 19.0, "DD-PBE0": 19.0, "r²SCAN": 18.7, "PBEsol": 18.7}, "η_in_HSE06": 0.55}], "agreement_between_methods": {"about": "Each is against HSE06. The overlap is 1 − Σ|s − s′|/Σ(|s| + |s′|) over all atoms, and is 1 where their spins are the same. The counts and the mean are over the shells above that have a principal value of 5 MHz or more in HSE06, and the mean is of the changes' sizes, in the principal value whose axis lies nearest to that of HSE06's largest. DD-PBE0 has nearly HSE06's share of exact exchange in this host, so their agreement is little test.", "DD-PBE0": {"overlap_of_the_atoms'_spins": 0.99, "shells_with_the_same_sign_of_a": "7 of 7", "same_strongest_shell": true, "mean_change_in_the_largest_principal_value_percent": 5}, "r²SCAN": {"overlap_of_the_atoms'_spins": 0.94, "shells_with_the_same_sign_of_a": "7 of 7", "same_strongest_shell": true, "mean_change_in_the_largest_principal_value_percent": 13}, "PBEsol": {"overlap_of_the_atoms'_spins": 0.86, "shells_with_the_same_sign_of_a": "7 of 7", "same_strongest_shell": true, "mean_change_in_the_largest_principal_value_percent": 22}}, "host_crystal": {"space_group": "Pc", "primitive_cell_Å": ["0.0000 5.0511 0.0000", "-0.0077 0.0000 5.0781", "5.2654 0.0000 -0.0080"], "supercell_matrix": [[-2, 1, -1], [1, -2, -1], [-1, -2, 1]], "nearest_image_Å": 12.5}, "run_times": ["a rough start in PBEsol or PBEsol+U, an HSE06 relaxation, and the couplings in HSE06 and then in the three other methods, in VASP (144 atoms): 11,367 s on 16 vCPUs (AMD EPYC)."]}